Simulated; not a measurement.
{"formula": "BiSeI", "space_group": "Pnma", "property": "an insulator's quasiparticle gap, as photoemission measures it", "method": {"name": "G₀W₀, starting from the crystal as relaxed in r²SCAN+rVV10", "program": "dft", "settings": {"start": "HSE06"}, "as_run": ["G₀W₀ from HSE06, by the DFT code, on the structure that r²SCAN+rVV10 relaxed in the DFT code, with the screening's full dependence on frequency and without spin–orbit coupling or phonons."], "by_quantity": ["band gap, least direct gap: G₀W₀ from HSE06"], "in_general": "One step of many-body perturbation theory corrects a starting functional's band edges for screened exchange and correlation. Excitons, phonons and spin–orbit coupling, which usually lower absorption edges, are left out. Started from r²SCAN it averaged 0.1 eV above 24 simple solids' measured gaps, and started from HSE06 0.3, scattering by 0.2. From r²SCAN, shallow filled d levels left gaps too narrow, by 1.4 eV in CuCl and 0.5 in ZnO, probably partly because our basis is incomplete. The DFT code calculates the quasiparticle levels. Our own scripts extrapolate them in plane waves and k-points, interpolate the corrections onto the crystal's denser bands, and for heavy atoms may estimate spin–orbit coupling from its effect in r²SCAN."}, "notes": ["G₀W₀ from HSE06, by the DFT code, on the structure that r²SCAN+rVV10 relaxed in the DFT code, with the screening's full dependence on frequency and without spin–orbit coupling or phonons."], "caution": "Some of these results are doubtful; see the notes after them.", "values": {"band_gap_by_G₀W₀_from_HSE06_in_eV": 2.45, "least_direct_gap_by_G₀W₀_from_HSE06_in_eV": 2.48, "excess_of_the_least_direct_gap_over_the_band_gap_by_G₀W₀_from_HSE06_in_eV": 0.03}, "structure": {"cell": {"a": 8.795, "b": 4.226, "c": 10.663}, "sites": [["Bi", "4c", 0.1256, 0.25, 0.1285], ["Se", "4c", 0.3313, 0.25, 0.4511], ["I", "4c", 0.0152, 0.25, 0.6735]], "relaxed_in": "r²SCAN+rVV10", "starting_structure": "a measured one from the Crystallography Open Database"}, "notes_on_the_results": {"notes": ["Band gap by G₀W₀: 2.45 eV, indirect, from a point near k = (0.01, 0, 0.42) to a point near k = (0.3, 0.01, 0.38). At their nearest, the two edges' k-points lie 0.21 Å⁻¹ apart. The least direct gap is 2.48 eV, at a point near k = (0.28, 0, 0.36). Other k-points, in another valley or along a flat band, lie so near an edge in energy that whether the gap is direct is too close to tell. Taken at face value, the valence band is 0.02 eV lower at a point near k = (0.33, 0, 0.22) than at a point near k = (0.01, 0, 0.42). Here k is in the reciprocal axes of the conventional cell.", "In HSE06, G₀W₀'s two edge states lie 2.16 eV apart. With bare exact exchange in place of HSE06's exchange and correlation they would lie 7.0 eV apart, so screening takes back 4.6 eV. The quasiparticles' weights Z are 0.77 at the top and 0.80 at the bottom.", "Convergence: 20 k-points, with the screening and the empty bands cut off at 100 eV, give an unconverged 2.40 eV. Extrapolating the mesh, from 6 and 20 points, changes that by −0.03 eV. Extrapolating the basis, by runs with harder PAW files and cutoffs of up to 260 eV on a coarser mesh, from r²SCAN, and by a remainder that is fitted to higher cutoffs in small cells, changes it by +0.08 eV. An edge lies between the mesh's points, where the correction is interpolated. The numerical error is about ±0.06 eV, mostly from the basis.", "Spin–orbit coupling narrows r²SCAN's gap by 0.73 eV."], "on_the_method": {"caveats": ["An edge lies between the mesh's points, where the correction is interpolated. The numerical error is about ±0.06 eV, mostly from the basis."], "uncertainty_of_the_calculation": {"band gap": "0.06 eV"}}}, "run_times": {"this_calculation": ["G₀W₀@HSE06 quasiparticle energies with their ground state (12 atoms, 6 k-points, 996 bands, 100 eV screening cutoff): 2.2 min on 4 vCPUs (AMD EPYC).", "G₀W₀@HSE06 quasiparticle energies with their ground state (12 atoms, 20 k-points, 996 bands, 100 eV screening cutoff): 92 s on 16 vCPUs (AMD EPYC).", "G₀W₀@r²SCAN quasiparticle energies with their ground state, 3 runs (12 atoms, 2 k-points): from 19 s (996 bands, 100 eV screening cutoff) to 95 s (2,019 bands, 165 eV screening cutoff) on 4 vCPUs (AMD EPYC), summing to 2.5 min.", "G₀W₀@r²SCAN quasiparticle energies with their ground state (12 atoms, 2 k-points, 3,885 bands, 260 eV screening cutoff): 84 s on 16 vCPUs (AMD EPYC).", "r²SCAN+rVV10 single point with band energies (12 atoms, 36 k-points, bands at 10 k-points): 18 s on 4 vCPUs (AMD EPYC).", "r²SCAN single point, 2 runs (12 atoms): 11 s (36 k-points) and 19 s (108 k-points) on 4 vCPUs (AMD EPYC).", "r²SCAN single point with band energies (12 atoms, 36 k-points, bands at 67 k-points): 10 s on 16 vCPUs (Intel Xeon).", "r²SCAN single point with band energies, 5 runs (12 atoms, 36 k-points): from 21 s (bands at 10 k-points) to 37 s (bands at 24 k-points) on 4 vCPUs (AMD EPYC), summing to 2.3 min.", "r²SCAN+SOC single point with band energies (12 atoms, 36 k-points, with a search for the band edges over many further k-points): 38 s on 16 vCPUs (AMD EPYC).", "Together these used 91 vCPU-minutes."]}}